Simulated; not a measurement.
{"fragment": "N(CH3)2", "formula": "C2H6N", "covered_by": "Cl*, 4 in the cell, or 4.0 a nm²", "face": "RhAl(110)", "about": "Part of a network of reactions for the thermal atomic layer deposition of RhAl on itself. The slab was cut from the crystal at rev-vdW-DF2's lattice (a = 2.990 Å), and is 6.4 Å thick, with its lowest 50% of atoms held and Al and Rh outermost. In rev-vdW-DF2 it had the lowest surface energy of 8 endings of 5 low-index faces that aren't polar, each in its smallest cell, at chemical potentials midway between those of the film's equilibria with its two neighbouring solids. In rev-vdW-DF2's tests of this slab with Cl, CO and an adatom, a finer k-mesh than the energies' moved an energy of adsorption by up to 0.04 eV (2.3%), a wider cell (where the site was the same) by 0.009 eV (0.5%), and more held layers by 0.06 eV (3.7%), where the percentages are of those energies' mean size.", "method": "Plane-wave PAW DFT in our DFT code. rev-vdW-DF2 made the structures and vibrations, from starts that learned potentials proposed, and r²SCAN+rVV10, optB88-vdW and RPBE are single points on those structures. optB88-vdW is close kin to rev-vdW-DF2, so their agreement shows little. RPBE has no dispersion, so it binds large fragments too weakly, to the slab and to each other. A star marks what is adsorbed. Energies are electronic, with no zero-point energy unless they say so. PET-MAD ran with D3 dispersion. The slab is Al32Rh32, with its lowest 32 atoms held, in a cell of 1.01 nm² by 22.5 Å, with a dipole correction. Its k-mesh is 2×2 shifted for structures and 3×3 for energies, which are extrapolated from a Gaussian smearing of 0.2 eV. Each energy had a search for lower electronic states. rev-vdW-DF2's also tested for a magnet, and the other methods have spin only where it found one. In a bond or a structure the slab's atoms are marked (s) and the layer's (l), and z is from the slab's highest atom under the layer alone. Atoms count as bonded within 1.22 times the sum of their covalent radii plus 0.1 Å, and hollows of different stacking aren't told apart. Wavenumbers are with the slab held still, so by the reduced mass the stretch of a bond to one of its atoms is too low, by up to about half where that atom is much the lighter. The layer is held still too, so the stretch of a heavy atom's bond to one of its light atoms can be several times too low. The layer's copies are spectators, and whatever the equation names is added to them. Every structure has that same count, which stay whole on the slab but are arranged anew, and its energy is taken against the layer alone, as its own search arranged it, which needn't be the lowest way. What is added can squeeze the spectators into the rest of a small cell, which can cost more than on a wide face at this coverage. Only a metal atom that is added, bare or in a complex, may bond to spectators, and not if one of its ligands is their like. Any other bond to one counts as another species, and so as another step. Whether such a layer would form, or last at a process's temperature, isn't tested here.", "the_layer_alone_in_rev-vdW-DF2": {"copies_by_their_bonds": {"Cl to 1 Al and 2 Rh": 4}}, "known_errors": ["Against 9 binding energies of H, O and small molecules on Ru, Rh and Ir, derived from measurements, the mean absolute error was 0.33 eV (29% of the mean size) in rev-vdW-DF2, 0.49 (43%) in r²SCAN+rVV10, 0.33 (29%) in optB88-vdW and 0.29 (25%) in RPBE. In rev-vdW-DF2, all of them were too strong. RPBE's error is mostly that of NH₃ and two alkanes, which it binds too weakly or not at all. In rev-vdW-DF2, 7 differences between them of over 0.2 eV (0.61 on average) were 25% off, and 100% had the right sign. So rev-vdW-DF2 missed our pass mark (0.2 eV and 25%, with differences under 50% off and 85% right in sign). Trends between faces are barely tested. No measured case had a halogen, a precursor or a large ligand, or was on Mo or a compound.", "That check is of clean faces. Among spectators only two values were checked, water's binding among O on Ru and CO's barrier to burning among O on Rh (with 0.44 of a layer, against the measured 0.5), and the mean absolute error was 0.18 eV (20% of the mean size) in rev-vdW-DF2, 0.33 (37%) in r²SCAN+rVV10, 0.18 (21%) in optB88-vdW and 0.27 (30%) in RPBE. These are too few for a pass.", "A lower arrangement may exist. A fragment that is no step's reactant has seldom had such a start.", "Of 161 random states and tops on covered faces, a search twice as long from another seed found one lower by over 0.1 eV for 29 (18%), by 1.12 eV at most, and only a higher one for 25. It found one for 1 of the 2 that had none.", "In 14 random cases with no spin in the narrower cells, VASP's r²SCAN+rVV10 gave the saddles' heights over their two ends within 0.008 eV of this program's on average (1.0% of their mean size), and 0.04 eV at worst."], "search": "The learned potential PET-MAD relaxed 72 starts, and then 32 changes to the lowest. Some were set aside, as it broke up (3 starts). Another learned potential relaxed the lowest again. DFT relaxed 5 of the proposed structures.", "reaction": "2 CH4(g) + NH3(g) → N(CH3)2* + 2.5 H2(g)", "its_energy_eV": {"covered": {"rev-vdW-DF2": 1.49, "r²SCAN+rVV10": 1.8, "optB88-vdW": 1.33, "RPBE": 2.7, "range": "1.37 eV, 75% of their mean size (0.47 eV without RPBE)", "signs": "agree"}, "clean": {"rev-vdW-DF2": 1.35, "r²SCAN+rVV10": 1.49, "optB88-vdW": 1.28, "RPBE": 2.56}}, "rise_from_the_clean_face_eV": {"rev-vdW-DF2": 0.14, "r²SCAN+rVV10": 0.31, "optB88-vdW": 0.05, "RPBE": 0.14, "range": "0.26 eV, 162% of their mean size (0.26 eV without RPBE)", "signs": "agree"}, "in_rev-vdW-DF2": {"bonded": "N to 1 Al and 1 Rh", "bonded_on_the_clean_face": "N to 1 Al and 1 Rh", "bonds_to_the_slab_Å": {"N5–Al(s)": [1.93], "N5–Rh(s)": [2.31]}, "own_bonds_Å": {"C1–H2": 1.1, "C1–H3": 1.11, "C1–H4": 1.1, "C1–N5": 1.47, "N5–C6": 1.47, "C6–H7": 1.11, "C6–H8": 1.1, "C6–H9": 1.12}, "bader_charge_e": -0.58, "bader_charges_e": {"C1": 0.32, "H2": -0.03, "H3": 0.01, "H4": 0.02, "N5": -1.24, "C6": 0.31, "H7": 0.01, "H8": 0.03, "H9": -0.02}, "work_function_eV": {"the_layer_alone": 5.12, "with_it": 4.9}, "wavenumbers_cm-1": "101 125 161 237 255 271 290 401 501 899 1006 1055 1105 1116 1183 1350 1380 1397 1414 1427 1442 2727 2875 2898 2929 2962 2966", "to_the_nearest_spectators_Å": ["H8–Cl(l) 2.95", "H2–Cl(l) 3.90", "C1–Cl(l) 3.93"], "structure_Å": "C1 0.00 0.00 2.70; H2 -0.15 0.98 2.21; H3 -0.73 -0.05 3.53; H4 1.02 -0.02 3.12; N5 -0.22 -1.11 1.76; C6 -0.22 -2.35 2.55; H7 -1.00 -2.30 3.34; H8 0.76 -2.55 3.02; H9 -0.46 -3.24 1.92; Al(s) -1.39 -1.04 0.23; Rh(s) 1.19 -1.18 -0.07; Cl(l) 2.30 -4.85 2.01; Cl(l) 3.14 3.05 1.95; Cl(l) -3.57 1.51 2.04"}, "run_times": ["a search for a fragment's layers with the learned potential PET-MAD (80 atoms): 2,173 s on 16 vCPUs (AMD EPYC).", "anneals by molecular dynamics, and relaxations with a learned potential, and not DFT (68 atoms): 109 s on one shared H100.", "relaxations with a learned potential, and not DFT, 2 runs (68 to 77 atoms): 1 to 2 s each on one shared H100.", "rev-vdW-DF2 relaxation of a slab in our DFT code, 10 runs (68 to 77 atoms): 36 to 108 s each on 16 vCPUs (AMD EPYC).", "rev-vdW-DF2 single point on a slab in our DFT code, with a search for lower electronic states, 3 runs (68 to 77 atoms): 16 to 207 s each on 16 vCPUs (AMD EPYC).", "a search for a fragment's poses with the learned potential PET-MAD (73 atoms): 298 s on 16 vCPUs (AMD EPYC).", "a search for a fragment's poses among spectators with the learned potential PET-MAD (77 atoms): 167 s on 16 vCPUs (AMD EPYC).", "r²SCAN+rVV10 single point on a slab in our DFT code, with a search for lower electronic states, 2 runs (68 to 77 atoms): 116 to 164 s each on 16 vCPUs (AMD EPYC).", "optB88-vdW single point on a slab in our DFT code, with a search for lower electronic states, 2 runs (68 to 77 atoms): 57 to 59 s each on 16 vCPUs (AMD EPYC, Intel Xeon).", "RPBE single point on a slab in our DFT code, with a search for lower electronic states, 2 runs (68 to 77 atoms): 26 to 39 s each on 16 vCPUs (AMD EPYC).", "rev-vdW-DF2 force constants of an adsorbate by finite differences in our DFT code, 2 runs (77 atoms): 312 to 525 s each on 16 vCPUs (AMD EPYC)."]}